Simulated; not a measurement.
{"material": "amorphous Ti₀.₆Si₀.₄O₁.₄₅N₀.₃₆ on InP", "family": "amorphous insulators on silicon, germanium and other cubic channels", "design": {"channel": "InP", "host": "Ti", "guest": "Si", "share": 0.4, "nitrogen": 0.2}, "what": "one cell of amorphous Ti₀.₆Si₀.₄O₁.₄₅N₀.₃₆", "formula": "Ti24N14O59Si16", "method": "Quenched from the melt with the learned potential PET-MAD, which also gave the vibrations, and relaxed with its cell in r²SCAN (our DFT code). The gap with vibrations is from one snapshot, so its difference from the gap at rest is noisy. A gap is at Γ. It passes over one filled level for every 20 anions, and up to as many empty ones that are spread over fewer than ten atoms. The optical permittivity is from r²SCAN in VASP.", "check_against_measurements": {"summary": "This method failed its check, against internal photoemission from one group on 12 channels and photoemission from seven groups on silicon. Between channels, a change in the insulator's conduction edge over the channel's valence edge was 0.68 eV off (root mean square), where 0.5 was allowed and predicting no change gives 0.70. A change of insulator was 0.69 eV off for electrons, against 0.64, and 0.87 for holes, against 0.92. Without silica, both were about twice as far off as predicting no change. Against internal photoemission, the conduction edges of insulators other than silica lay 0.5 eV too low on silicon, on average, and 0.5 eV too high on germanium. Barriers for holes were 0.7 eV too high on average, and Al₂O₃'s and HfO₂'s on silicon 0.9 to 2.3 eV too high. Nine of the alloy channels weren't compared, SiGe among them. The channel's gap, which the barrier for electrons subtracts, is unchecked, as are the density, the permittivity and the bonds.", "properties": {}}, "caveats": ["By our own rule, a cell is partly crystallised if its cations' strongest Bragg peak is over half a perfect crystal's. Glassy ones have 0.15 to 0.4 of it, and some lie between.", "The hybrid's gaps of these glasses can miss those of real films by about 2 eV either way. Silica's is 9.9 eV against a measured 8.9 (Afanas'ev and Stesmans, 2000)."], "quench_ps": 14.1, "partly_crystallised": false, "density_g_cm3": 2.872, "optical_permittivity_zz": 3.859, "gap_ev": {"r2scan": 2.885, "hse06": 3.91, "dielectric_dependent_pbe0": 4.754, "dielectric_dependent_pbe0_with_vibrations": 4.681}, "cations": {"Si": {"anions_around": 4.062, "median_bond_angstrom": 1.642}, "Ti": {"anions_around": 4.875, "median_bond_angstrom": 1.892}}, "largest_force_left_ev_angstrom": 0.025, "structure_from_learned_potential": {"lattice_angstrom": [[11.634, 0.0, 0.0], [0.0, 11.634, 0.0], [0.0, 0.0, 11.634]], "sites_fractional": [["Ti", 0.8087, 0.6209, 0.1956], ["Si", 0.0309, 0.1115, 0.8884], ["Si", 0.3681, 0.6762, 0.6623], ["Si", 0.6078, 0.4449, 0.2782], ["Ti", 0.5671, 0.8116, 0.2346], ["O", 0.7777, 0.1601, 0.1543], ["O", 0.6256, 0.9471, 0.1906], ["N", 0.4615, 0.2434, 0.4936], ["Ti", 0.1204, 0.8754, 0.6451], ["O", 0.14, 0.0267, 0.6275], ["O", 0.8017, 0.2289, 0.3893], ["O", 0.9626, 0.1961, 0.5509], ["Si", 0.4151, 0.5069, 0.1225], ["O", 0.7172, 0.2389, 0.5972], ["O", 0.7409, 0.3959, 0.7692], ["O", 0.8751, 0.3924, 0.9552], ["O", 0.7415, 0.5845, 0.038], ["O", 0.1574, 0.0187, 0.3461], ["O", 0.4921, 0.8092, 0.3714], ["Si", 0.1689, 0.6806, 0.5166], ["O", 0.3082, 0.201, 0.9024], ["Ti", 0.2696, 0.2857, 0.0283], ["Si", 0.5857, 0.1194, 0.8964], ["Si", 0.3464, 0.1051, 0.8068], ["O", 0.4491, 0.7837, 0.1284], ["O", 0.2157, 0.187, 0.1311], ["Ti", 0.3483, 0.1338, 0.5263], ["N", 0.4078, 0.3637, 0.0846], ["O", 0.4293, 0.5615, 0.6127], ["Si", 0.6562, 0.3035, 0.7048], ["O", 0.5808, 0.7554, 0.9361], ["Ti", 0.7266, 0.7046, 0.9327], ["Ti", 0.9888, 0.0748, 0.6537], ["O", 0.8039, 0.5569, 0.5781], ["O", 0.1623, 0.4778, 0.7973], ["N", 0.3229, 0.9683, 0.213], ["N", 0.2375, 0.7707, 0.2356], ["Ti", 0.4241, 0.7301, 0.9483], ["O", 0.7427, 0.8737, 0.7266], ["Ti", 0.119, 0.6314, 0.8025], ["O", 0.1413, 0.3916, 0.3328], ["Ti", 0.2511, 0.9039, 0.3587], ["O", 0.111, 0.0077, 0.9463], ["Ti", 0.1063, 0.3464, 0.7305], ["Ti", 0.529, 0.2005, 0.3599], ["N", 0.2892, 0.8394, 0.9927], ["O", 0.8142, 0.7829, 0.4835], ["O", 0.9158, 0.7242, 0.1301], ["N", 0.6913, 0.0243, 0.9365], ["Ti", 0.7873, 0.2818, 0.2476], ["Ti", 0.0395, 0.6398, 0.1026], ["O", 0.1381, 0.3741, 0.0203], ["O", 0.8121, 0.041, 0.547], ["O", 0.9899, 0.1898, 0.9981], ["O", 0.407, 0.5873, 0.0096], ["O", 0.1058, 0.6447, 0.9636], ["Ti", 0.0006, 0.4617, 0.2931], ["O", 0.1648, 0.8207, 0.489], ["O", 0.9729, 0.9006, 0.633], ["O", 0.4172, 0.7841, 0.5882], ["O", 0.1287, 0.3436, 0.5558], ["O", 0.689, 0.7131, 0.235], ["O", 0.9589, 0.5059, 0.1246], ["N", 0.5981, 0.3027, 0.2327], ["O", 0.1337, 0.8226, 0.8077], ["O", 0.6286, 0.3777, 0.0091], ["O", 0.6371, 0.0997, 0.4182], ["O", 0.2487, 0.6254, 0.4172], ["Si", 0.9821, 0.333, 0.5443], ["Ti", 0.4683, 0.426, 0.5347], ["Ti", 0.8869, 0.645, 0.4739], ["N", 0.0844, 0.1983, 0.7813], ["O", 0.9415, 0.32, 0.2091], ["N", 0.3725, 0.98, 0.4713], ["O", 0.6315, 0.2142, 0.8074], ["O", 0.3908, 0.6997, 0.7997], ["O", 0.2797, 0.9838, 0.8083], ["Si", 0.2134, 0.3415, 0.4388], ["Ti", 0.6704, 0.062, 0.0929], ["Ti", 0.7515, 0.8934, 0.5729], ["Ti", 0.7382, 0.4544, 0.9317], ["O", 0.9423, 0.4038, 0.4342], ["N", 0.9581, 0.3919, 0.676], ["O", 0.322, 0.4161, 0.4748], ["O", 0.0381, 0.6364, 0.5133], ["N", 0.8974, 0.5948, 0.3266], ["N", 0.218, 0.6759, 0.6532], ["O", 0.3373, 0.1621, 0.6812], ["O", 0.4144, 0.1605, 0.2706], ["O", 0.5353, 0.5272, 0.1925], ["O", 0.5685, 0.4567, 0.411], ["Si", 0.5418, 0.2984, 0.0905], ["Si", 0.472, 0.8742, 0.4965], ["Si", 0.317, 0.8454, 0.1371], ["Ti", 0.8574, 0.5141, 0.7121], ["N", 0.553, 0.1643, 0.0352], ["O", 0.3195, 0.5435, 0.2155], ["O", 0.7449, 0.4569, 0.2482], ["O", 0.601, 0.9046, 0.5419], ["N", 0.9243, 0.0479, 0.808], ["O", 0.8327, 0.8178, 0.9363], ["Si", 0.7436, 0.1508, 0.492], ["Si", 0.201, 0.9102, 0.8977], ["O", 0.5454, 0.3724, 0.6629], ["O", 0.1076, 0.59, 0.2444], ["Si", 0.2367, 0.634, 0.2786], ["Ti", 0.2655, 0.1098, 0.2561], ["Ti", 0.9887, 0.3361, 0.0508], ["Ti", 0.8056, 0.9452, 0.8497], ["O", 0.2415, 0.2055, 0.4206], ["O", 0.4763, 0.0621, 0.8354], ["O", 0.752, 0.5928, 0.8265], ["O", 0.9753, 0.6187, 0.7562]]}, "structure_after_r2scan": {"lattice_angstrom": [[11.673, 0.724, 0.126], [0.724, 11.894, 0.099], [0.126, 0.099, 11.45]], "sites_fractional": [["Ti", 0.7654, 0.607, 0.2048], ["Si", 0.0298, 0.1083, 0.8987], ["Si", 0.3554, 0.6736, 0.661], ["Si", 0.5875, 0.4381, 0.2914], ["Ti", 0.5399, 0.8277, 0.2443], ["O", 0.763, 0.1421, 0.1636], ["O", 0.6309, 0.9306, 0.1888], ["N", 0.4733, 0.2324, 0.4997], ["Ti", 0.1552, 0.8748, 0.6424], ["O", 0.1349, 0.0276, 0.6219], ["O", 0.7679, 0.2242, 0.3887], ["O", 0.9294, 0.1927, 0.548], ["Si", 0.4033, 0.5151, 0.1204], ["O", 0.7237, 0.2424, 0.6122], ["O", 0.7243, 0.4173, 0.7648], ["O", 0.8721, 0.3884, 0.9581], ["O", 0.7074, 0.5702, 0.0488], ["O", 0.1962, 0.0329, 0.3179], ["O", 0.4608, 0.8096, 0.389], ["Si", 0.1582, 0.6877, 0.5007], ["O", 0.3186, 0.2403, 0.8896], ["Ti", 0.2844, 0.2907, 0.0347], ["Si", 0.5926, 0.1354, 0.8961], ["Si", 0.3557, 0.1384, 0.8002], ["O", 0.4667, 0.7596, 0.1282], ["O", 0.2824, 0.1673, 0.1249], ["Ti", 0.3495, 0.1498, 0.5199], ["N", 0.4045, 0.3749, 0.0904], ["O", 0.4219, 0.564, 0.5969], ["Si", 0.658, 0.3132, 0.7176], ["O", 0.5944, 0.7522, 0.9214], ["Ti", 0.7454, 0.7009, 0.9491], ["Ti", 0.9795, 0.0444, 0.6562], ["O", 0.8109, 0.5769, 0.5744], ["O", 0.1679, 0.4481, 0.7848], ["N", 0.3833, 0.9467, 0.2157], ["N", 0.25, 0.7928, 0.233], ["Ti", 0.4447, 0.7209, 0.938], ["O", 0.7396, 0.9273, 0.7111], ["Ti", 0.1178, 0.5963, 0.7859], ["O", 0.1266, 0.4142, 0.3346], ["Ti", 0.2698, 0.903, 0.3571], ["O", 0.1244, 0.0076, 0.9523], ["Ti", 0.1297, 0.3121, 0.7219], ["Ti", 0.5729, 0.1854, 0.3842], ["N", 0.3194, 0.8453, 0.9869], ["O", 0.7979, 0.8109, 0.4742], ["O", 0.8505, 0.6955, 0.0917], ["N", 0.6902, 0.0236, 0.9427], ["Ti", 0.7719, 0.2707, 0.2395], ["Ti", 0.0042, 0.631, 0.0801], ["O", 0.1359, 0.3496, 0.0352], ["O", 0.8534, 0.0271, 0.5525], ["O", 0.9796, 0.179, 0.0141], ["O", 0.4362, 0.5825, 0.0033], ["O", 0.0855, 0.6318, 0.9444], ["Ti", 0.9715, 0.448, 0.2967], ["O", 0.1769, 0.8232, 0.4745], ["O", 0.0042, 0.8844, 0.6557], ["O", 0.3822, 0.7958, 0.6033], ["O", 0.117, 0.2972, 0.5348], ["O", 0.6589, 0.7067, 0.2639], ["O", 0.9748, 0.4895, 0.1279], ["N", 0.5914, 0.3016, 0.2398], ["O", 0.1946, 0.8514, 0.795], ["O", 0.6339, 0.3697, 0.0212], ["O", 0.6737, 0.0777, 0.478], ["O", 0.2206, 0.6235, 0.3881], ["Si", 0.9716, 0.3185, 0.5457], ["Ti", 0.4519, 0.4157, 0.5469], ["Ti", 0.8738, 0.6681, 0.4665], ["N", 0.0873, 0.2014, 0.8058], ["O", 0.9217, 0.3123, 0.2094], ["N", 0.3642, 0.9958, 0.4826], ["O", 0.6593, 0.2294, 0.83], ["O", 0.392, 0.6825, 0.7963], ["O", 0.3115, 0.0194, 0.8287], ["Si", 0.2052, 0.3434, 0.4311], ["Ti", 0.6582, 0.0552, 0.1014], ["Ti", 0.7226, 0.9288, 0.5546], ["Ti", 0.7301, 0.4537, 0.9377], ["O", 0.9203, 0.3844, 0.4326], ["N", 0.9647, 0.3823, 0.6751], ["O", 0.2963, 0.4051, 0.5019], ["O", 0.0239, 0.6701, 0.4985], ["N", 0.8819, 0.5906, 0.3222], ["N", 0.2069, 0.6716, 0.6429], ["O", 0.3044, 0.1914, 0.6755], ["O", 0.4855, 0.1169, 0.2913], ["O", 0.4977, 0.5261, 0.2218], ["O", 0.5569, 0.437, 0.4295], ["Si", 0.5406, 0.3019, 0.0951], ["Si", 0.4519, 0.8744, 0.5149], ["Si", 0.3391, 0.8426, 0.1322], ["Ti", 0.861, 0.5105, 0.7078], ["N", 0.5442, 0.1711, 0.0366], ["O", 0.2789, 0.5665, 0.1709], ["O", 0.7221, 0.4534, 0.2588], ["O", 0.5764, 0.89, 0.5604], ["N", 0.9306, 0.0487, 0.8168], ["O", 0.8386, 0.8098, 0.9039], ["Si", 0.7892, 0.155, 0.5169], ["Si", 0.2354, 0.9311, 0.8945], ["O", 0.5297, 0.3638, 0.6787], ["O", 0.0769, 0.6719, 0.2061], ["Si", 0.2088, 0.6638, 0.2507], ["Ti", 0.3303, 0.0964, 0.2564], ["Ti", 0.9858, 0.3241, 0.0553], ["Ti", 0.8094, 0.9492, 0.8443], ["O", 0.2709, 0.2219, 0.3855], ["O", 0.4953, 0.1098, 0.8044], ["O", 0.7825, 0.5884, 0.8465], ["O", 0.979, 0.6019, 0.7355]]}, "run_times": ["r²SCAN and HSE06 on the channel's crystal in our DFT code (8 atoms): 28 s on 16 vCPUs (AMD EPYC).", "melt, quench and vibrations of the glass with PET-MAD, 6 runs (113 atoms): 1,363 to 2,914 s each on 4 vCPUs (AMD EPYC, Intel Xeon).", "r²SCAN relaxation of the glass in our DFT code, 6 runs (113 atoms): 298 to 844 s each on 16 vCPUs (Intel Xeon).", "levels of the glass in our DFT code, once with HSE06 and twice with dielectric-dependent PBE0, 6 runs (113 atoms): 553 to 2,884 s each on 16 vCPUs (AMD EPYC, Intel Xeon).", "melt and quench of the insulator on the channel with PET-MAD, 10 runs (254 atoms): 646 to 1,513 s each on 16 vCPUs (AMD EPYC, Intel Xeon).", "r²SCAN relaxation of the stack in our DFT code, 10 runs (254 atoms): 183 to 639 s each on 16 vCPUs (AMD EPYC, Intel Xeon)."]}